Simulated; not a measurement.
{"formula": "BiB3O6", "space_group": "P2_1/c", "property": "point defect", "of": {"defect": "Cl on O's site", "site": ["O", "4e", 0.2288, 0.5795, 0.9389]}, "method": {"name": "r²SCAN supercell at one k-point, searched from several starting structures in PBEsol, relaxed in VASP, given its energies by single points in our DFT code, corrected for its size, and set against HSE06's band edges", "program": "VASP 6.6.1 for the supercells' structures, with our DFT code for their energies, our DFT code for the band edges and the permittivity, our DFT code for the search for higher spins, and pydefect 0.10.1 for the correction", "known_error": "Twenty donors' levels were 0.15 eV from measured ones on average, but the seven deeper than 0.1 eV were 0.4 off and the worst 1.4; formation energies were 0.5 eV off for Schottky and Frenkel pairs, nearly all in halides, and a like calculation of neutral oxygen vacancies was 0.8 eV off. All those tests but the oxygen vacancies' had VASP's energies for the supercells, and not our DFT code's. For those energies the cells weren't relaxed again in our DFT code, which would usually change the energies only slightly. A capture's relaxation and emission peak are more sensitive to that."}, "notes": ["Only the nearest neighbours are listed, so longer bonds may be left out. In such a compound of Bi, HSE06's gap may be too wide as well as too narrow, and the levels' depths err with it. The edges' error also passes into the formation energies of charged states, and of those with a shallow or localised carrier.", "The remaining notes are on the crystal's structure and ground state.", "With spin–orbit coupling a gap in r²SCAN is usually too narrow, so it needn't be nearer the real one than the gap without."], "caution": "Some of these results are doubtful; see the notes after them.", "values": {"host_band_gap_eV": 4.93, "stable_charges": [1, 0], "further_charges_may_be_stable": true, "transition_levels": [{"charges": "+1/0", "above_valence_band_eV": 3.85, "below_conduction_band_eV": 1.08, "kind": "electron localised at the defect"}], "formation_energy_with_fermi_level_at_valence_band_top_eV": {"+1": -0.78, "0": 3.07}, "formation_energy_with_fermi_level_in_mid_gap_eV": 1.68, "growth_for_these_energies": {"favours_the_defect": "most", "chemical_potentials_from_elements_at_0_K_eV": {"Cl": -1.61, "O": -2.63}, "in_equilibrium_with": ["elemental Bi", "solid B₂O₃ from the Materials Project", "solid BiOCl from the Materials Project"]}, "unpaired_electrons": {"+1": 0, "0": 1}, "capture_of_a_carrier": {"charge_before": 0, "captures": "hole", "zero_phonon_line_eV": 3.85, "relaxation_energy_eV": 1.19, "mean_phonon_energy_meV": 57, "huang_rhys_factor": 20.8, "classical_barrier_to_nonradiative_capture_eV": 1.49, "emission_peak_if_radiative_eV": 2.66, "emission_width_at_300_K_eV": 0.69}}, "structure": {"cell": {"a": 4.263, "b": 11.713, "c": 7.278, "beta": 91.02}, "sites": [["Bi", "4e", 0.1609, 0.1149, 0.3695], ["B", "4e", 0.2, 0.0926, 0.8687], ["B", "4e", 0.3105, 0.6253, 0.4348], ["B", "4e", 0.319, 0.6614, 0.7941], ["O", "4e", 0.1481, 0.6266, 0.6173], ["O", "4e", 0.1929, 0.5296, 0.3215], ["O", "4e", 0.2117, 0.7223, 0.3246], ["O", "4e", 0.2288, 0.5795, 0.9389], ["O", "4e", 0.3441, 0.1581, 0.7258], ["O", "4e", 0.3559, 0.1162, 0.0411]], "relaxed_in": "r²SCAN", "starting_structure": "a calculated one from the Materials Project"}, "ground_state": {"method": "r²SCAN", "program": "our DFT code", "energy_above_hull_meV_per_atom": 0, "magnetic_order": "none"}, "notes_on_the_results": {"notes": ["Charges from +1 to −1 were calculated, in a supercell of 120 atoms whose images lie 8.5 Å apart. There, at one mean-value k-point, away from Γ, VASP relaxed twelve defect structures with PBEsol, and then, with r²SCAN, the best at each charge that the defect held. A relaxation stops, often at its first step in the second functional, once it is predicted to gain under 4 meV more in the first or 8 meV in the second, and that gain is counted. One that runs out of steps may have up to 50 meV left. The size correction (after Kumagai and Oba) uses a static permittivity of 11 to 26 by axis. Of three sites it is on the one that is lowest at a charge of +1, by 1.12 and 1.94 eV in PBEsol. Its other charges were started only there, and on another site its levels may differ. Of the six sites that O has, only three were calculated.", "Aligned by the mean electrostatic potential, HSE06's valence-band top lies 0.72 eV below r²SCAN's, and its conduction-band bottom 0.23 eV above r²SCAN's, whose gap is 3.98 eV with the supercell's settings. These values leave out spin–orbit coupling, which narrows the ground state's gap by 0.54 eV. Unless it is said below, a deep level stays put while those edges move, so its depth changes by that edge's shift.", "The formation energies and levels are from single points in our DFT code with r²SCAN, at the same k-point, on the structures that VASP relaxed: the perfect cell's and the defect's at charges of +1, 0 and −1, and also as the trapped electron distorts it. The elements' energies are our DFT code's too, as the chemical potentials are. The structures, the spins, the orbitals that decide which states count and the relaxation that follows a capture are VASP's. So are r²SCAN's own gap and band edges above, and the energy by which the perfect crystal traps a carrier, which therefore compares only roughly with the energies here.", "At the level (+1/0) the electron is localised on a single Bi (one with 1 Cl and 4 O neighbours). Its energy is taken from the orbital that it fills, in the distorted cell with that orbital empty, since r²SCAN would spread it out, and moves with the conduction-band bottom from r²SCAN to HSE06. It isn't known whether the defect can turn negative, since no starting structure put a second electron into the first one's distortion.", "At a charge of +1, it has 1 B at 2.04 Å and 3 Bi at 2.64 to 2.87 Å, where O had 1 B at 1.48 Å and 3 Bi at 2.23 to 2.96 Å, and lies 0.3 Å off the site. At a charge of 0 the defect has the localised electron. 71% of its orbital is on one Bi, with 6% on one O nearby. The Bi's 4 bonds to O, of 2.25 to 2.57 Å, lengthen by between 0.06 and 0.49 Å, and its bond to Cl, of 2.64 Å, shortens by 0.03 Å.", "Where a closed shell's last filled and first empty orbitals lay close in energy and were at least partly localised, our DFT code relaxed it in r²SCAN both without spin and as a triplet. For the charge of −1, where they lay 0.24 eV apart, the triplet was then relaxed in VASP too, and there it lies 0.13 eV lower than the closed shell once the spread carriers have moved with the band edges (0.36 eV lower before), and so takes its place. So the spin at −1 is unsure in r²SCAN. No state with opposed spins and no net moment was sought.", "At a charge of 0 the defect can capture a hole from the valence-band top, which frees 3.85 eV. The atoms then move, by 4.7 amu^½ Å in mass-weighted distance, and give 1.19 eV to phonons, so the emission peaks at 2.66 eV. Of that relaxation, 0.33 eV is the correction for the cell's size, mostly for the ions' polarisation beyond it. The motion and its forces are only those within the cell. By the forces that set off that motion, the phonons' mean energy is 57 meV, and so the Huang–Rhys factor is 21. That makes the band 0.62 eV wide at half its height in the cold, and 0.69 eV at 300 K. The two states' parabolas cross 1.5 eV up, which is the classical barrier to capture without light. Any error in HSE06's gap passes into these energies. Stiff modes rule the phonons' mean energy, so the Huang–Rhys factor is a lower bound. The hole is taken from its band's edge, though by this method it first traps itself in this crystal, by 0.61 eV, which would lower the zero-phonon line by as much. In our tests in GaN, this method's emission peaks were 0.15 to 0.9 eV too low.", "At a charge of −1 the extra electrons spread widely from each of the search's usual starting structures that settled in PBEsol, whose conduction band lies too low. So three distorted starting structures were relaxed again at a k-point where that band lies 0.11 eV higher. The lowest structure that kept those electrons localised was relaxed in r²SCAN at the usual k-point, and kept them there too.", "These further numbers aren't settled. A state at a charge of −1 isn't counted, since this method can't put a further, loosely held electron on the same footing as the trapped first one. If it is counted, then by r²SCAN's own states, at +1, 0 and −1, without the trapped one, (0/−1) lies 0.07 eV below the conduction-band bottom. A carrier in a wide orbital is counted from its band edge there, and moves with it from r²SCAN to HSE06. The energy of so spread an electron depends on the cell. At its one k-point, the perfect crystal's lowest empty level lies 0.11 eV above the conduction-band bottom.", "By this method an electron also traps itself in the perfect crystal, by 0.72 eV, so no more than the rest of its depth binds it to the defect.", "Cl₂ and O₂ are taken as no richer than at 1000 K and 1 bar, and all else is at 0 K. With the Fermi level less than 0.78 eV above the valence-band top its energy is below zero, so it would form until it had pushed the Fermi level back. The supercell's shape and volume were held, and the strain around this Cl reaches its images, so the formation energies may be too high or too low.", "Another form of this crystal is 4 meV per atom lower, so this one may be unstable to a distortion that this supercell can't hold.", "The remaining notes are on the crystal's structure and ground state.", "Without spin–orbit coupling, a wide gap in r²SCAN of an oxide of Bi is typically within about 10% of the measured edge of absorption."]}, "run_times": {"this_property": ["Our DFT code, r²SCAN single point, 6 runs: from 19 s (40 atoms, 24 k-points) to 1.8 min (120 atoms, 1 k-point, spin-polarised, charged cell) on 4 vCPUs, summing to 6.7 min.", "Our DFT code, HSE06 single point with band energies (40 atoms, 20 k-points, bands at 4 k-points): 2.9 min on 16 vCPUs (AMD EPYC).", "Our DFT code, r²SCAN single point with band energies (40 atoms, 56 k-points, bands at 4 k-points): 15 s on 16 vCPUs (AMD EPYC).", "Our DFT code, r²SCAN DFPT Γ-point phonons, permittivity and Born charges with their ground state (40 atoms, 24 k-points, further k-points of its own for the field's response): 87 s on 16 vCPUs (AMD EPYC).", "pydefect, finite-size charge corrections, 24 runs: 2 to 10 s each on 4 vCPUs, summing to 94 s.", "Our DFT code, r²SCAN relaxation of a supercell's atoms, to compare its spins, 2 runs (120 atoms, 1 k-point): 87 s (4 steps) and 8.3 min (spin-polarised, 9 steps) on 4 vCPUs (Intel Xeon).", "Our DFT code, r²SCAN single point with band energies (40 atoms, 56 k-points, bands at 13 k-points): 41 s on 4 vCPUs (Intel Xeon).", "Its runs, timed or not, include those on the perfect crystal, and any on an element, but not those behind its hull of competing phases."]}}